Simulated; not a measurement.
{"material": "amorphous SiO₂/largely crystalline HfO₂ with an oxide layer of 75% La and 25% Lu", "family": "dipole layers between amorphous silica and largely crystalline hafnia", "design": {"dopant": "Lu", "codopant": "La", "share": 75}, "added_cations_1e14_per_cm2": {"La": 5.44, "Lu": 1.81}, "method": "Learned potentials made this structure. NEP89 quenched the two films, and PET-MAD relaxed them, and then, with every mass set to 25 u, melted the middle of the stack at 5000 K, held it at 3200 K for 4.5 ps, cooled it to 1400 K in 9 ps and then to 100 K, and relaxed it. r²SCAN at 500 eV (PAW, Γ point, dipole correction) then relaxed it for up to 12 steps, towards 0.12 eV/Å. Atoms tagged 0 stayed where the potentials put them, and those tagged 2 moved as one body. The undoped stacks' and crystalline oxides' values were calculated beforehand in the DFT code, with the same PAW files. A threshold shift is the vacuum step of a blank, which is the same stack with a layer of HfO₂, less this stack's.", "check_against_measurements": "This method missed its check: for six elements, differences between mean shifts were 0.32 V off, where 0.25 was allowed and predicting no change gives 0.44. That supports a large change's direction, and not its size. The other quantities are unchecked. No measured shift was compared for Lu.", "limits": "There is no silicon channel, gate metal or fixed charge, and the layer was put at the interface by hand. The potentials have no explicit long-range electrostatics. PET-MAD's energies favour large dipoles more than r²SCAN's do, so it probably exaggerates differences between layers. The slab's free faces can set its gap. The melt's height is fixed by an assumed volume for each oxide, which the added thickness mostly repeats.", "note": "This is one small glass. Its step scatters from glass to glass by 0.6 to 1.2 V, depending on the layer, so only the mean of many is a prediction. A state's shares are as the DFT code divides it among the atoms, and another division would give other shares.", "zero_of_the_shifts": "The blank only adds HfO₂ to HfO₂, which should shift nothing, yet its vacuum step lies 0.26 ± 0.05 V from that of the stack with no layer, for an unknown cause. So the zero of these shifts is unsure by about that much, and those from the blank were mostly more negative than the measured ones.", "threshold_shift_of_all_cells_V": {"mean": -0.518, "standard_error": 0.065, "cells": 128, "mean_from_the_stack_with_no_layer": -0.254}, "r2SCAN": {"vacuum_step_hafnia_less_silica_eV": -1.888, "slab_gap_eV": 3.852, "highest_filled_state_shares": {"Si": 0.02, "O": 0.93, "Hf": 0.0, "Lu": 0.01, "La": 0.04}, "lowest_empty_state_shares": {"Si": 0.0, "O": 0.4, "Hf": 0.6, "Lu": 0.0, "La": 0.0}, "threshold_shift_V": 0.47, "largest_force_left_eV_per_angstrom": 0.126, "dopants": {"La": {"effective_coordination_number": 5.3, "oxygen_bond_angstrom": 2.422, "share_of_its_oxygens_on_Si": 0.52, "share_of_its_oxygens_on_Hf": 0.43}, "Lu": {"effective_coordination_number": 5.44, "oxygen_bond_angstrom": 2.201, "share_of_its_oxygens_on_Si": 0.5, "share_of_its_oxygens_on_Hf": 0.4}}, "Si_O_Si_bridges": 43, "oxygens_on_one_Si": 11, "O_O_bonds": 0}, "structure_from_the_learned_potentials": {"cell_angstrom": [10.5, 10.5, 29.0], "elements": "Si O O Si Si Si Si O O Si Si O Si O O O O O O Si O O Si O O O O Si O Si O Si O O O O O O Si O O O Si O Si O Si Si O Si O Si Si O O Si O O O O O O O Si O Si O O O O O O O O O Hf Hf Hf O O O Hf O Hf O Hf O Hf Hf Hf O O O Hf O O Hf Hf O O Hf Hf O O O Hf O O Hf O O Hf O O O O O Hf Hf O O Hf O O Hf O O Hf Hf O O O O O O O O O O O Hf O O O O Lu O O La O O La La O O O O O O O La Lu La La", "tags": "00011000001101010111011001100101111101110100111110001101111001001010101012121222221222212211211211212121112211121121212211221222211121121121112211111111111111111111", "positions_angstrom": [[0.76, 0.581, 5.768], [4.452, 4.374, 7.934], [8.65, 3.185, 6.657], [7.728, 2.63, 10.893], [8.438, 5.204, 9.808], [4.683, 7.5, 6.467], [5.706, 1.906, 5.86], [0.191, 9.733, 6.475], [2.17, 0.05, 5.116], [8.631, 1.666, 6.068], [3.65, 6.96, 12.248], [3.912, 7.254, 10.637], [9.533, 9.768, 7.617], [2.328, 2.204, 11.605], [4.379, 6.017, 5.855], [1.472, 3.756, 13.132], [1.183, 1.844, 6.693], [1.835, 0.284, 10.08], [7.353, 4.041, 10.149], [7.905, 9.319, 12.714], [5.341, 3.475, 5.596], [5.616, 10.229, 9.415], [9.03, 6.686, 12.482], [3.704, 10.429, 7.37], [3.813, 7.754, 7.823], [4.159, 0.267, 11.5], [9.197, 5.711, 11.175], [9.352, 4.511, 7.261], [2.787, 3.875, 5.957], [2.934, 3.787, 12.266], [4.206, 8.718, 5.477], [4.366, 2.143, 14.535], [10.18, 9.811, 9.079], [10.41, 7.299, 13.167], [9.007, 1.833, 10.354], [7.591, 8.841, 14.26], [7.197, 1.58, 5.318], [7.594, 6.502, 9.16], [3.212, 4.34, 9.075], [8.916, 0.028, 12.921], [8.646, 0.603, 7.31], [3.495, 4.094, 10.648], [1.56, 3.396, 6.905], [2.054, 3.38, 8.45], [3.085, 7.284, 9.212], [2.406, 7.949, 12.678], [0.932, 8.56, 12.883], [3.055, 1.142, 10.67], [1.805, 8.25, 9.374], [7.62, 7.162, 7.616], [9.89, 1.242, 5.075], [4.726, 0.668, 8.401], [5.706, 0.248, 10.986], [8.207, 3.04, 12.391], [8.622, 8.436, 7.613], [0.95, 9.453, 9.972], [8.286, 8.007, 11.871], [3.887, 1.649, 9.378], [4.864, 7.375, 13.235], [9.582, 4.357, 8.857], [0.354, 4.46, 6.626], [0.427, 9.194, 11.468], [4.675, 0.869, 5.141], [4.265, 4.461, 6.31], [6.385, 1.702, 10.981], [3.661, 10.243, 5.745], [2.526, 5.811, 8.959], [8.454, 5.859, 7.032], [3.258, 5.45, 12.706], [5.608, 1.663, 7.478], [8.234, 5.982, 13.712], [6.298, 7.531, 6.729], [1.668, 5.279, 16.689], [6.475, 1.597, 23.923], [7.677, 2.892, 17.96], [5.037, 1.596, 22.397], [6.226, 1.558, 18.539], [10.293, 5.091, 22.393], [6.15, 10.345, 22.11], [8.92, 5.09, 23.861], [3.624, 6.851, 21.918], [10.287, 1.595, 22.394], [4.518, 6.975, 18.044], [5.035, 8.597, 22.403], [3.622, 10.349, 21.915], [7.623, 10.344, 23.495], [8.882, 3.336, 21.91], [3.59, 6.708, 19.755], [7.625, 6.844, 23.495], [7.626, 3.341, 23.493], [2.461, 4.84, 19.486], [4.837, 5.159, 20.322], [3.664, 8.601, 23.875], [0.791, 5.338, 18.471], [5.131, 3.376, 18.224], [8.876, 6.846, 21.91], [3.55, 0.001, 19.737], [8.48, 10.222, 19.834], [1.223, 8.596, 23.922], [7.331, 8.496, 19.897], [2.373, 6.846, 23.5], [8.834, 3.29, 19.736], [6.158, 3.344, 22.102], [10.07, 1.579, 20.269], [9.794, 10.389, 18.314], [3.843, 3.433, 19.781], [0.909, 3.343, 22.102], [6.481, 5.092, 23.923], [0.716, 1.427, 18.562], [2.494, 1.895, 19.416], [4.48, 8.633, 20.121], [2.374, 3.344, 23.496], [3.595, 8.442, 15.474], [4.68, 10.49, 18.114], [0.902, 6.846, 22.109], [1.802, 7.218, 18.994], [0.9, 10.347, 22.109], [8.51, 6.776, 19.748], [2.37, 10.347, 23.499], [8.916, 8.596, 23.865], [7.579, 4.928, 19.612], [5.957, 8.533, 18.204], [3.666, 1.596, 23.871], [3.631, 3.342, 21.914], [6.757, 4.774, 17.667], [6.15, 6.847, 22.112], [1.229, 5.093, 23.922], [10.287, 8.596, 22.395], [5.042, 5.093, 22.398], [10.48, 3.381, 18.362], [7.23, 6.848, 17.99], [9.912, 8.593, 20.223], [8.872, 10.346, 21.908], [10.029, 5.12, 20.254], [4.892, 1.574, 20.234], [6.476, 8.595, 23.925], [1.902, 10.046, 18.683], [6.142, 8.45, 16.241], [1.223, 1.599, 23.924], [7.525, 1.57, 20.08], [0.447, 8.6, 18.336], [5.793, 2.478, 15.224], [3.669, 5.095, 23.867], [8.916, 1.59, 23.868], [5.892, 5.516, 15.908], [5.324, 9.121, 14.317], [3.046, 2.346, 15.485], [6.438, 9.797, 12.098], [3.743, 6.298, 15.684], [0.935, 9.797, 13.947], [9.854, 6.821, 18.218], [2.518, 10.346, 15.839], [7.612, 3.629, 14.465], [7.196, 10.323, 18.142], [0.452, 8.904, 16.42], [8.314, 4.94, 16.407], [0.766, 1.32, 16.582], [4.158, 3.087, 13.198], [4.346, 0.498, 14.342], [9.607, 2.195, 14.599], [10.344, 1.807, 12.142], [7.571, 6.888, 15.626], [0.961, 3.439, 15.344], [9.496, 10.486, 15.379]]}, "structure_after_r2SCAN": {"cell_angstrom": [10.5, 10.5, 29.0], "elements": "Si O O Si Si Si Si O O Si Si O Si O O O O O O Si O O Si O O O O Si O Si O Si O O O O O O Si O O O Si O Si O Si Si O Si O Si Si O O Si O O O O O O O Si O Si O O O O O O O O O Hf Hf Hf O O O Hf O Hf O Hf O Hf Hf Hf O O O Hf O O Hf Hf O O Hf Hf O O O Hf O O Hf O O Hf O O O O O Hf Hf O O Hf O O Hf O O Hf Hf O O O O O O O O O O O Hf O O O O Lu O O La O O La La O O O O O O O La Lu La La", "tags": "00011000001101010111011001100101111101110100111110001101111001001010101012121222221222212211211211212121112211121121212211221222211121121121112211111111111111111111", "positions_angstrom": [[0.76, 0.581, 5.768], [4.452, 4.374, 7.934], [8.65, 3.185, 6.657], [7.561, 2.688, 10.737], [8.407, 5.216, 9.75], [4.683, 7.5, 6.467], [5.706, 1.906, 5.86], [0.191, 9.733, 6.475], [2.17, 0.05, 5.116], [8.631, 1.666, 6.068], [3.706, 6.992, 12.134], [3.815, 7.372, 10.554], [9.533, 9.768, 7.617], [2.522, 2.2, 11.744], [4.379, 6.017, 5.855], [1.618, 3.962, 13.0], [1.183, 1.844, 6.693], [1.661, 0.276, 10.437], [7.243, 4.108, 9.994], [8.003, 9.384, 12.482], [5.341, 3.475, 5.596], [5.647, 10.198, 9.339], [8.965, 6.704, 12.358], [3.704, 10.429, 7.37], [3.813, 7.754, 7.823], [4.176, 0.108, 11.474], [9.206, 5.678, 11.107], [9.352, 4.511, 7.261], [2.787, 3.875, 5.957], [3.113, 3.824, 12.239], [4.206, 8.718, 5.477], [4.358, 2.24, 14.608], [10.161, 9.893, 9.087], [10.288, 7.242, 13.201], [8.852, 1.923, 10.183], [7.694, 8.993, 14.044], [7.197, 1.58, 5.318], [7.585, 6.539, 9.151], [3.206, 4.366, 9.054], [9.051, 0.075, 12.565], [8.646, 0.603, 7.31], [3.554, 4.082, 10.597], [1.56, 3.396, 6.905], [2.054, 3.38, 8.45], [3.007, 7.327, 9.14], [2.352, 7.681, 12.779], [0.901, 8.408, 12.812], [3.039, 1.056, 10.777], [1.819, 8.41, 9.124], [7.62, 7.162, 7.616], [9.89, 1.242, 5.075], [4.726, 0.668, 8.401], [5.694, 0.251, 10.88], [8.012, 3.09, 12.237], [8.622, 8.436, 7.613], [0.909, 9.418, 9.956], [8.303, 8.031, 11.675], [3.773, 1.508, 9.404], [4.934, 7.545, 13.0], [9.582, 4.357, 8.857], [0.354, 4.46, 6.626], [0.438, 8.69, 11.287], [4.675, 0.869, 5.141], [4.265, 4.461, 6.31], [6.213, 1.769, 10.823], [3.661, 10.243, 5.745], [2.473, 5.828, 8.96], [8.454, 5.859, 7.032], [3.564, 5.459, 12.616], [5.608, 1.663, 7.478], [8.024, 6.022, 13.48], [6.298, 7.531, 6.729], [1.406, 5.516, 16.308], [6.156, 1.816, 23.502], [7.45, 3.136, 17.532], [4.718, 1.815, 21.977], [5.937, 1.807, 17.909], [9.974, 5.31, 21.972], [5.83, 10.564, 21.69], [8.601, 5.309, 23.441], [3.305, 7.07, 21.497], [9.968, 1.814, 21.974], [4.234, 7.198, 17.639], [4.716, 8.816, 21.982], [3.303, 10.568, 21.494], [7.304, 10.563, 23.075], [8.563, 3.555, 21.489], [3.309, 6.909, 19.334], [7.306, 7.062, 23.075], [7.307, 3.56, 23.073], [2.202, 5.038, 19.019], [4.548, 5.375, 19.921], [3.345, 8.82, 23.454], [0.501, 5.561, 18.065], [4.863, 3.658, 17.848], [8.556, 7.065, 21.49], [3.315, 0.224, 19.329], [8.16, 10.488, 19.398], [0.904, 8.815, 23.502], [7.045, 8.735, 19.496], [2.054, 7.065, 23.079], [8.544, 3.487, 19.3], [5.839, 3.563, 21.681], [9.758, 1.767, 19.864], [9.508, 10.59, 17.881], [3.568, 3.639, 19.369], [0.59, 3.562, 21.682], [6.162, 5.311, 23.502], [0.461, 1.61, 18.202], [2.228, 2.096, 19.027], [4.212, 8.845, 19.73], [2.055, 3.562, 23.076], [3.574, 8.608, 15.157], [4.351, 10.649, 17.64], [0.583, 7.064, 21.689], [1.486, 7.402, 18.681], [0.581, 10.566, 21.688], [8.221, 6.991, 19.354], [2.051, 10.566, 23.078], [8.597, 8.815, 23.445], [7.307, 5.119, 19.273], [5.693, 8.739, 17.83], [3.346, 1.815, 23.451], [3.312, 3.561, 21.493], [6.474, 4.989, 17.332], [5.831, 7.066, 21.691], [0.91, 5.312, 23.502], [9.968, 8.815, 21.974], [4.723, 5.312, 21.978], [10.254, 3.566, 17.954], [6.92, 7.018, 17.685], [9.598, 8.816, 19.842], [8.553, 10.565, 21.488], [9.754, 5.345, 19.838], [4.631, 1.783, 19.775], [6.157, 8.814, 23.505], [1.619, 10.237, 18.389], [6.097, 8.666, 15.919], [0.904, 1.818, 23.503], [7.22, 1.822, 19.573], [0.178, 8.799, 18.022], [5.731, 2.425, 15.509], [3.35, 5.314, 23.447], [8.597, 1.809, 23.448], [5.694, 5.67, 15.55], [5.315, 9.311, 14.046], [2.998, 2.491, 15.449], [6.524, 9.89, 11.962], [3.513, 6.441, 15.236], [0.941, 9.769, 13.684], [9.546, 7.058, 17.802], [2.446, 10.422, 15.657], [7.437, 3.742, 14.298], [6.892, 10.544, 17.732], [0.328, 9.034, 16.116], [8.125, 5.145, 16.132], [0.632, 1.441, 16.248], [4.36, 3.207, 13.272], [4.32, 0.656, 14.239], [9.532, 2.376, 14.272], [10.272, 2.021, 11.887], [7.446, 7.046, 15.343], [0.882, 3.553, 15.125], [9.448, 10.606, 15.066]]}, "run_times": ["melt and quench of 2 cells with the learned potential PET-MAD, 64 runs (164 atoms): 2,238 to 6,788 s each on 4 vCPUs (AMD EPYC, Intel Xeon).", "r²SCAN relaxation, 128 runs (164 atoms): 142 to 1,430 s each on 16 vCPUs (AMD EPYC, Intel Xeon).", "HSE06 single point, 4 runs (164 atoms): 454 to 847 s each on 16 vCPUs (AMD EPYC, Intel Xeon)."]}